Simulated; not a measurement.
{"formula": "CaMg2", "space_group": "P6_3/mmc", "property": "shifts of the vibrations at Γ with pressure", "method": {"name": "harmonic modes at Γ, from force constants by perturbation theory in r²SCAN, in cells with 2% less and more volume, with the shape and atoms relaxed", "program": "The DFT code, with our own scripts for the modes and their slopes", "known_error": "In our only test on a metal, Sb, the slope was nearly twice the measured one, while in 14 insulators without moments, half of 62 measured slopes, all under 10 cm⁻¹ per GPa, were met within 0.4."}, "notes": ["A Grüneisen parameter is −d ln ν/d ln V, and a slope is that times the frequency over the bulk modulus, both at zero pressure and 0 K.", "In our tests, two codes' Grüneisen parameters differed by up to 0.15 for lines above 170 cm⁻¹, and mostly by up to 0.4 for those from 90 to 150, and none under 90 was compared. For a line near 90 cm⁻¹ that pressure softens fast, they were −5.9 and −4.4.", "In our tests on 20 non-magnetic metals in r²SCAN, 1.5 times the k-points along each axis changed the highest line's Grüneisen parameter by 3% or less in 18, and by 10 and 14% in the other two.", "The k-points can move a metal's low modes far: in our tests a denser mesh raised one by half in one metal, and made a large imaginary one real in another."], "caution": "Some of these results are doubtful; see the notes after them.", "values": {"highest_mode_slope_cm-1_per_GPa": 14.1, "highest_mode_gruneisen_parameter": 1.57, "least_gruneisen_parameter_of_modes_from_50_cm-1": 0.8, "modes": [{"frequency_cm-1": 96, "symmetry": "E2u", "allowed_in": "neither Raman nor infrared", "gruneisen_parameter": 1.1, "slope_cm-1_per_GPa": 3.2, "kinetic_energy_and_motion": "Ca 79%, Mg 21%"}, {"frequency_cm-1": 107, "symmetry": "E2g", "allowed_in": "Raman", "gruneisen_parameter": 1.0, "slope_cm-1_per_GPa": 3.4, "kinetic_energy_and_motion": "Mg 81%, Ca 19%"}, {"frequency_cm-1": 117, "symmetry": "B1g", "allowed_in": "neither Raman nor infrared", "gruneisen_parameter": 1.1, "slope_cm-1_per_GPa": 4.1, "kinetic_energy_and_motion": "Ca 99%"}, {"frequency_cm-1": 130, "symmetry": "B1u", "allowed_in": "neither Raman nor infrared", "gruneisen_parameter": 0.8, "slope_cm-1_per_GPa": 3.4, "kinetic_energy_and_motion": "Mg 100%"}, {"frequency_cm-1": 135, "symmetry": "A2g", "allowed_in": "neither Raman nor infrared", "gruneisen_parameter": 0.9, "slope_cm-1_per_GPa": 3.6, "kinetic_energy_and_motion": "Mg 100%"}, {"frequency_cm-1": 137, "symmetry": "E2u", "allowed_in": "neither Raman nor infrared", "gruneisen_parameter": 1.0, "slope_cm-1_per_GPa": 4.5, "kinetic_energy_and_motion": "Mg 85%, Ca 15%"}, {"frequency_cm-1": 147, "symmetry": "A2u", "allowed_in": "infrared", "gruneisen_parameter": 1.6, "slope_cm-1_per_GPa": 7.3, "kinetic_energy_and_motion": "Ca 54%, Mg 46%"}, {"frequency_cm-1": 148, "symmetry": "B2u", "allowed_in": "neither Raman nor infrared", "gruneisen_parameter": 1.3, "slope_cm-1_per_GPa": 5.8, "kinetic_energy_and_motion": "Ca 99%"}, {"frequency_cm-1": 149, "symmetry": "E1u", "allowed_in": "infrared", "gruneisen_parameter": 1.4, "slope_cm-1_per_GPa": 6.6, "kinetic_energy_and_motion": "Ca 52%, Mg 48%"}, {"frequency_cm-1": 150, "symmetry": "E1g", "allowed_in": "Raman", "gruneisen_parameter": 1.3, "slope_cm-1_per_GPa": 6.0, "kinetic_energy_and_motion": "Ca 90%"}, {"frequency_cm-1": 152, "symmetry": "A1g", "allowed_in": "Raman", "gruneisen_parameter": 1.3, "slope_cm-1_per_GPa": 6.2, "kinetic_energy_and_motion": "Ca 99%"}, {"frequency_cm-1": 158, "symmetry": "E2g", "allowed_in": "Raman", "gruneisen_parameter": 1.3, "slope_cm-1_per_GPa": 6.4, "kinetic_energy_and_motion": "Ca 75%, Mg 25%"}, {"frequency_cm-1": 162, "symmetry": "E1u", "allowed_in": "infrared", "gruneisen_parameter": 1.3, "slope_cm-1_per_GPa": 6.8, "kinetic_energy_and_motion": "Mg 100%"}, {"frequency_cm-1": 168, "symmetry": "E1g", "allowed_in": "Raman", "gruneisen_parameter": 1.4, "slope_cm-1_per_GPa": 7.6, "kinetic_energy_and_motion": "Mg 90%"}, {"frequency_cm-1": 175, "symmetry": "B1g", "allowed_in": "neither Raman nor infrared", "gruneisen_parameter": 1.48, "slope_cm-1_per_GPa": 8.2, "kinetic_energy_and_motion": "Mg 99%"}, {"frequency_cm-1": 198, "symmetry": "E2u", "allowed_in": "neither Raman nor infrared", "gruneisen_parameter": 1.59, "slope_cm-1_per_GPa": 9.9, "kinetic_energy_and_motion": "Mg 95%"}, {"frequency_cm-1": 200, "symmetry": "B2u", "allowed_in": "neither Raman nor infrared", "gruneisen_parameter": 1.29, "slope_cm-1_per_GPa": 8.1, "kinetic_energy_and_motion": "Mg 100%"}, {"frequency_cm-1": 215, "symmetry": "E2g", "allowed_in": "Raman", "gruneisen_parameter": 1.53, "slope_cm-1_per_GPa": 10.4, "kinetic_energy_and_motion": "Mg 94%"}, {"frequency_cm-1": 218, "symmetry": "E1u", "allowed_in": "infrared", "gruneisen_parameter": 1.52, "slope_cm-1_per_GPa": 10.5, "kinetic_energy_and_motion": "Mg 98%"}, {"frequency_cm-1": 251, "symmetry": "A2u", "allowed_in": "infrared", "gruneisen_parameter": 1.51, "slope_cm-1_per_GPa": 11.9, "kinetic_energy_and_motion": "Mg 99%"}, {"frequency_cm-1": 271, "symmetry": "A1g", "allowed_in": "Raman", "gruneisen_parameter": 1.54, "slope_cm-1_per_GPa": 13.1, "kinetic_energy_and_motion": "Mg 99%"}, {"frequency_cm-1": 285, "symmetry": "B2u", "allowed_in": "neither Raman nor infrared", "gruneisen_parameter": 1.57, "slope_cm-1_per_GPa": 14.1, "kinetic_energy_and_motion": "Mg 100%"}], "bulk_modulus_GPa": 32, "percent_change_of_axes_for_1_percent_of_volume": {"a": 0.33, "c": 0.33}}, "measured": ["Measured: bulk modulus 31.5 GPa (single crystal, Hill average of measured single-crystal elastic constants).", "Measured: bulk modulus 31.4 GPa (Voigt average from measured stiffnesses)."], "structure": {"cell": {"a": 6.232, "c": 10.083}, "sites": [["Ca", "4f", "1/3", "2/3", 0.0619], ["Mg", "2a", 0, 0, 0], ["Mg", "6h", 0.8315, 0.663, 0.25]], "relaxed_in": "r²SCAN", "starting_structure": "a measured one from the Crystallography Open Database"}, "ground_state": {"method": "r²SCAN", "program": "dft", "energy_above_hull_meV_per_atom": 0, "magnetic_order": "none"}, "notes_on_the_results": {"notes": ["If it's really a metal, free electrons largely hide the infrared lines.", "A separate calculation of its harmonic spectrum, by frozen waves, found no imaginary mode at its own wavevectors."]}, "run_times": {"this_property": ["r²SCAN relaxation in a fixed cell, 7 runs (12 atoms, 320 k-points): from 5 s (1 step) to 10 s (3 steps) on 16 vCPUs (AMD EPYC), summing to 52 s.", "r²SCAN DFPT Γ-point phonons with their ground state, 3 runs (12 atoms, 320 k-points): 7.0 to 8.0 min each on 16 vCPUs (AMD EPYC), summing to 23 min.", "Together these used 6.3 vCPU-hours."]}}